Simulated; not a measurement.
{"formula": "ZnBeTe2", "space_group": "Pmn2_1", "property": "point defect", "of": {"defect": "Mn on Zn's site"}, "method": {"name": "r²SCAN+rVV10 supercell at one k-point, searched from several starting structures in PBEsol, corrected for its size, and set against HSE06's band edges", "program": "VASP 6.6.1, with our DFT code for the band edges and the permittivity, and pydefect 0.10.1 for the correction", "known_error": "Twenty-nine levels of Ti to Cu, nearly all in tetrahedral semiconductors, were 0.2 eV from measured ones on average, but both in gaps of over 3.5 eV were 0.8 too high; formation energies were 0.5 eV off for Schottky and Frenkel pairs, nearly all in halides, and a like calculation of neutral oxygen vacancies was 0.8 eV off."}, "notes": ["Charges from +3 to −3 were calculated, in a supercell of 48 atoms whose images lie 10.2 Å apart. There, at one mean-value k-point, away from Γ, VASP relaxed 39 defect structures with PBEsol, and then, with r²SCAN+rVV10, the best at each charge that the defect held. A relaxation stops, often at its first step in the second functional, once it is predicted to gain under 4 meV more in the first or 8 meV in the second, and that gain is counted. One that runs out of steps may have up to 50 meV left. The size correction (after Kumagai and Oba) uses a static permittivity of 9.2 to 9.4 by axis.", "Where Mn has a partly filled d or f shell, its levels are less sure, since r²SCAN misplaces such a shell.", "The remaining notes are on the crystal's structure and ground state.", "The gap in r²SCAN+rVV10 is typically 20 to 30% too narrow, by our tests.", "With spin–orbit coupling a gap in r²SCAN+rVV10 is usually too narrow, so it needn't be nearer the real one than the gap without."], "caution": "Some of these results are doubtful; see the notes after them.", "values": {"host_band_gap_eV": 2.63, "stable_charges": [0, -1], "transition_levels": [{"charges": "0/-1", "above_valence_band_eV": 2.52, "below_conduction_band_eV": 0.1}], "formation_energy_with_fermi_level_at_valence_band_top_eV": {"0": 0.26, "-1": 2.78, "-2": 6.09}, "formation_energy_with_fermi_level_in_mid_gap_eV": 0.26, "growth_for_these_energies": {"favours_the_defect": "most", "chemical_potentials_from_elements_at_0_K_eV": {"Mn": -1.06, "Zn": -0.99}, "in_equilibrium_with": ["the phases into which the crystal would decompose, in its place", "solid ZnTe from the Materials Project", "solid MnTe from our own calculations"]}, "unpaired_electrons": {"0": 5, "-1": 4}}, "structure": {"cell": {"a": 4.134, "b": 8.298, "c": 5.859}, "sites": [["Zn", "2a", 0, 0.1342, 0], ["Be", "2a", 0, 0.6169, 0.0014], ["Te", "2a", 0, 0.3887, 0.2672], ["Te", "2a", 0, 0.8625, 0.229]], "relaxed_in": "r²SCAN+rVV10", "starting_structure": "a calculated one from the Alexandria database"}, "ground_state": {"method": "r²SCAN+rVV10", "program": "our DFT code", "energy_above_hull_meV_per_atom": 13, "magnetic_order": "none"}, "notes_on_the_results": {"notes": ["Aligned by the mean electrostatic potential, HSE06's valence-band top lies 0.27 eV below r²SCAN+rVV10's, and its conduction-band bottom 0.17 eV above r²SCAN+rVV10's, whose gap is 2.19 eV with the supercell's settings. These values leave out spin–orbit coupling, which narrows the ground state's gap by 0.25 eV. Unless it is said below, a deep level stays put while those edges move, so its depth changes by that edge's shift.", "At a charge of 0, with five unpaired electrons and 97% of the atoms' spin on one Mn, it has 4 Te at 2.70 Å, where Zn had 4 Te at 2.62 Å. At a charge of −1, with four unpaired electrons and 97% of the atoms' spin on one Mn, it has 4 Te at 2.65 to 2.68 Å, where Zn had 4 Te at 2.62 Å.", "These energies put the crystal 13 meV per atom above its competing phases of other formulas, which is within the functional's error, so it is taken as level with them, which narrows the chemical potentials' range or fixes them.", "With the Fermi level at the valence-band top, the formation energy is 9.74 eV at a charge of −3. By these runs that charge is never stable, and in a larger cell the defect may not keep it.", "Elemental Mn is taken as antiferromagnetic, body-centred cubic δ-Mn. That came out below α-Mn, the real form at room temperature, in the collinear magnetic orders that we calculated.", "At a charge of −2, where it isn't stable, the last carriers may be the band's own, which only so small a cell holds near the defect. The level (0/−1) lies inside r²SCAN's own conduction band, and would leave the gap if it moved with that edge to HSE06's. The level (0/−1) lies so near the conduction-band bottom that the charge −1 may not be stable. Only the nearest neighbours are listed, so longer bonds may be left out. HSE06 often makes so wide a gap too narrow, by a few tenths of an eV or, in the widest, by over 2 eV, so levels may lie further from one edge or both than is given, and one just inside the true gap may be missed. The edges' error also passes into the formation energies of charged states, and of those with a shallow or localised carrier."]}, "run_times": {"this_property": ["Our DFT code, r²SCAN single point, 2 runs (8 atoms): 7 s (48 k-points) and 15 s (210 k-points) on 4 vCPUs (AMD EPYC).", "Our DFT code, r²SCAN single point with band energies, 2 runs (8 atoms, 48 k-points): 13 s (bands at 18 k-points) and 26 s (bands at 87 k-points) on 4 vCPUs (AMD EPYC).", "Our DFT code, HSE06 single point with band energies (8 atoms, 64 k-points, bands at 1 k-point): 46 s on 16 vCPUs (Intel Xeon).", "Our DFT code, r²SCAN single point with band energies (8 atoms, 108 k-points, bands at 4 k-points): 11 s on 4 vCPUs (Intel Xeon).", "Our DFT code, r²SCAN DFPT Γ-point phonons, permittivity and Born charges with their ground state (8 atoms, 80 k-points, 350-point k-mesh for the density and further k-points of its own for the field's response): 74 s on 16 vCPUs (Intel Xeon).", "pydefect, finite-size charge corrections, 43 runs: 1 to 3 s each on 4 vCPUs (AMD EPYC), summing to 99 s.", "Its runs, timed or not, include those on the perfect crystal, and any on an element, but not those behind its hull of competing phases."]}}